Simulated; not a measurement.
{"formula": "FeZr2S4", "space_group": "Cm", "property": "band gap", "method": {"name": "HSE06, without phonons or spin–orbit coupling", "program": "dft", "known_error": "In our tests on 44 magnetic insulators of 3d metals, HSE06 missed the measured gap, mostly an edge of absorption, by 0.7 eV on average, and was usually too wide."}, "notes": ["Whether the gap is direct is judged in the zone of the magnetic cell, which is twice as large as the crystal's primitive cell and folds its bands.", "HSE06 can open a false gap in a magnetic chalcogenide, pnictide or intermetallic compound of V, Cr, Fe, Co or Ni that is really a metal, or make a real gap far too wide: in one of our tests three times the measured one.", "The remaining notes are on the crystal's structure and ground state.", "r²SCAN's large moments can open a gap in a chalcogenide or pnictide of Fe, Co or Ni that is really a metal, as FeSe is, though a real gap may also be over twice as wide.", "r²SCAN can choose the wrong magnetic order, or give one to a crystal that really has none.", "r²SCAN puts the magnetic metals Cr, Fe and Co too low in energy beside many of their compounds, so this crystal's energy above the hull may be too high."], "caution": "The crystal's structure or ground state is in some doubt; see the notes after the results.", "values": {"band_gap_eV": 0.7, "gap_type": "indirect", "least_direct_gap_eV": 0.79}, "structure": {"cell": {"a": 13.494, "b": 3.693, "c": 6.325, "beta": 117.74}, "sites": [["Fe", "2a", 0, 0, 0], ["Zr", "2a", 0.1819, 0, 0.859], ["Zr", "2a", 0.6765, 0, 0.3302], ["S", "2a", 0.0573, 0, 0.3978], ["S", "2a", 0.3055, 0, 0.3041], ["S", "2a", 0.5501, 0, 0.8729], ["S", "2a", 0.8042, 0, 0.804]], "relaxed_in": "r²SCAN", "starting_structure": "a calculated one from the Materials Project"}, "ground_state": {"method": "r²SCAN", "program": "dft", "energy_above_hull_meV_per_atom": 25, "band_gap_eV": 0.43, "magnetic_order": "antiferromagnetic"}, "notes_on_the_results": {"notes": ["The remaining notes are on the crystal's structure and ground state.", "Learned potentials relaxed some other structures of this formula and put them higher, and DFT didn't calculate them, so one may still be lower.", "A non-collinear magnetic order, of which none was calculated, is likely to be lower."]}, "run_times": {"this_property": ["HSE06 single point with band energies (14 atoms, 36 k-points, bands at 8 k-points, spin-polarised): 88 s on 16 vCPUs (AMD EPYC).", "PBEsol+U single point, 6 runs (14 atoms, 12 k-points, spin-polarised): 9 to 16 s each on 4 vCPUs (AMD EPYC), summing to 82 s.", "PBEsol+U search for the lowest filling of the orbitals (14 atoms, 12 k-points, spin-polarised, light settings): 23 s on 4 vCPUs (AMD EPYC).", "HSE06 single point with band energies (14 atoms, 36 k-points, bands at 8 k-points, spin-polarised): 10 min on 16 vCPUs (AMD EPYC).", "Together these used 3.3 vCPU-hours."]}}